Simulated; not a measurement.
{"formula": "Ce3Ir2Cu2Si4", "space_group": "Immm", "property": "Mössbauer parameters", "of": {"nucleus": "193Ir"}, "method": {"name": "r²SCAN", "program": "dft", "known_error": "These runs use the DFT code's usual PAW data, as the ground state did."}, "notes": ["The hyperfine field rests on the calculated magnetic order, leaves out its orbital and dipolar parts, which can be as large, and isn't given as a value. It has hardly been tested at this nucleus, and may be several times off.", "Spin–orbit coupling is left out, which can move the gradients at and beside Ce and Ir. In our tests it moved some heavy elements' by next to nothing, and Bi's in Bi₂Se₃ by over half.", "The gradients are those of the magnetic state, whose order, uneven filling of the orbitals or slight distortion can give a site a gradient or an asymmetry that the structure's symmetry forbids.", "The remaining notes are on the crystal's structure and ground state.", "r²SCAN leaves the 4f electron of trivalent Ce at the Fermi level, which can make an insulator a metal. A partly filled 4f shell has several states in r²SCAN, and a calculation can end in one that is up to 0.1 eV per atom above the lowest.", "r²SCAN can give a metal moments that are too large, or that the real one lacks, and can choose the wrong order."], "values": {"sites": {"Ir": {"isomer_shift_mm_per_s": 0.07, "quadrupole_splitting_mm_per_s": -0.97, "Vzz_1e21_V_per_m2": -6.28, "asymmetry": 0.13, "Vzz_axis": "along c", "contact_hyperfine_field_T": null}}}, "structure": {"cell": {"a": 4.099, "b": 4.129, "c": 24.178}, "sites": [["Ce", "2a", 0, 0, 0], ["Ce", "4j", 0.5, 0, 0.1469], ["Ir", "4i", 0, 0, 0.2493], ["Cu", "4j", 0.5, 0, 0.4026], ["Si", "4i", 0, 0, 0.4503], ["Si", "4j", 0.5, 0, 0.3033]], "relaxed_in": "r²SCAN", "starting_structure": "a calculated one from the Open Quantum Materials Database"}, "ground_state": {"method": "r²SCAN", "program": "dft", "energy_above_hull_meV_per_atom": 0, "magnetic_order": "antiferromagnetic"}, "notes_on_the_results": {"notes": ["The parameters are for atoms at rest. Velocities are for the γ ray of 73 keV. The splitting has the sign of eQVzz, for the ground level's tabulated quadrupole moment Q of +751 mb (Stone, IAEA, INDC(NDS)-0833, 2021).", "At Ir the calculation gives a contact hyperfine field of size 1.0 T.", "By Löwdin's projections in the DFT code, Ir's d orbitals hold 8.03 electrons, and dxy + dx²−y² − (dxz + dyz)/2 − dz² is −0.14, with z along the axis of Vzz. These counts move charge from anions to cations, so they compare only between sites with like neighbours, and to about 0.03 electron. A positive imbalance makes Vzz more positive, but uneven p orbitals, which aren't counted, often outweigh it.", "The isomer shift is against Ir metal, from the density at the nucleus by a straight line that is fitted to the measured shifts of 7 sites. So few sites make the known error itself unsure, and five of them are complex ions, which we calculated in salts of our own choice."]}, "run_times": {"this_property": ["r²SCAN single point with electric field gradients (22 atoms, 480 k-points, spin-polarised): 3.4 min on 16 vCPUs (Intel Xeon).", "r²SCAN single point with electric field gradients on a coarser k-mesh as a check (22 atoms, 240 k-points, spin-polarised): 77 s on 16 vCPUs (Intel Xeon).", "r²SCAN single point (22 atoms, 240 k-points, spin-polarised): 14 min on 16 vCPUs (Intel Xeon).", "Together these used 5.0 vCPU-hours."]}}